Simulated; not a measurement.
{"formula": "Na2ThBr6", "space_group": "Pnnm", "property": "electric field gradients and quadrupole couplings", "method": {"name": "r²SCAN+rVV10", "program": "dft", "known_error": "In our tests on 74 crystals, 83 quadrupole couplings of various elements lay typically 10% from the measured ones, and within 25% four times in five, though small ones can be far off."}, "notes": ["The gradients are for atoms at rest. Vzz is the tensor's principal value of largest size. A coupling is the size of eQVzz/h, for the isotope's tabulated quadrupole moment Q (Stone, IAEA, INDC(NDS)-0833, 2021). A site's number counts its element's sites in the structure's order.", "Spin–orbit coupling is left out, which can move the gradients at and beside Th. In our tests it moved some heavy elements' by next to nothing, and Bi's in Bi₂Se₃ by over half.", "We haven't compared a gradient at Th with measurement, so the known error doesn't cover it.", "The remaining notes are on the crystal's structure and ground state.", "The gap of a halide in r²SCAN+rVV10 is typically 25 to 35% too narrow, by our tests.", "With spin–orbit coupling a gap in r²SCAN+rVV10 is usually too narrow, so it needn't be nearer the real one than the gap without."], "caution": "Some of these results are doubtful; see the notes after them.", "structure": {"cell": {"a": 6.503, "b": 7.337, "c": 12.426}, "sites": [["Na", "4e", 0, 0, 0.1732], ["Th", "2c", 0, 0.5, 0], ["Br", "4g", 0.2453, 0.1791, 0], ["Br", "8h", 0.2476, 0.6686, 0.1607]], "relaxed_in": "r²SCAN+rVV10", "starting_structure": "a calculated one from the Alexandria database"}, "values": {"sites": {"Na": {"Vzz_1e21_V_per_m2": -0.12, "asymmetry": 0.47, "isotope": "23Na", "quadrupole_coupling_size_MHz": 0.302, "highest_NQR_line_MHz": 0.157}, "Th": {"Vzz_1e21_V_per_m2": -5.87, "asymmetry": 0.61, "isotope": "229Th", "quadrupole_coupling_size_MHz": 441, "highest_NQR_line_MHz": 125}, "Br1": {"Vzz_1e21_V_per_m2": 4.56, "asymmetry": 0.26, "Vzz_axis": "towards a neighbouring Th", "isotope": "79Br", "quadrupole_coupling_size_MHz": 34.0, "highest_NQR_line_MHz": 17.2}, "Br2": {"Vzz_1e21_V_per_m2": -7.71, "asymmetry": 0.95, "Vzz_axis": "at 87° to its shortest bond (to Th)", "isotope": "79Br", "quadrupole_coupling_size_MHz": 57.5, "highest_NQR_line_MHz": 32.8}}}, "ground_state": {"method": "r²SCAN+rVV10", "program": "dft", "energy_above_hull_meV_per_atom": 22, "magnetic_order": "none"}, "notes_on_the_results": {"notes": ["By Löwdin's projections, Br1's p orbital along the axis of Vzz holds 1.74 electrons, and the two across it 1.85 each on average; Br2's p orbital along the axis of Vzz holds 1.87 electrons, and the two across it 1.80 each on average. These counts move charge from anions to cations, so they compare only between sites with like neighbours, and to about 0.03 electron. In our tests an imbalance of under 0.2 electron followed the gradient poorly.", "Where the asymmetry is near 1, Vzz's sign and axis say little."]}, "run_times": {"this_property": ["r²SCAN+rVV10 single point with electric field gradients (18 atoms, 90 k-points): 20 s on 16 vCPUs (Intel Xeon).", "r²SCAN+rVV10 single point (18 atoms, 90 k-points): 10 s on 16 vCPUs (AMD EPYC).", "Together these used 8.0 vCPU-minutes."]}}